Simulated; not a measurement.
{"formula": "V3Ni7", "space_group": "C2/m", "property": "electric field gradients and quadrupole couplings", "method": {"name": "r²SCAN", "program": "our DFT code", "known_error": "In our tests on 74 crystals, none a known magnet or with a U, 83 quadrupole couplings lay typically 10% from the measured ones, but small ones can be far off, and in four salts with nearly degenerate d orbitals Fe's Mössbauer splittings were mostly 1.6 to 3 times too large."}, "notes": ["The gradients are for atoms at rest. Vzz is the tensor's principal value of largest size. A coupling is the size of eQVzz/h, for the isotope's tabulated quadrupole moment Q (Stone, IAEA, INDC(NDS)-0833, 2021). A site's number counts its element's sites in the structure's order.", "The gradient at Ni1, Ni2, Ni3 and Ni4 is less sure than the known error says. In our repeats of gradients over 0.3 × 10²¹ V/m² that passed our other checks, our DFT code's and VASP's sizes differed by over a quarter at 17 of 48 sites of Ni and 12 of 44 of Ir, against 4% of all others.", "The gradients are those of the magnetic state, whose order, uneven filling of the orbitals or slight distortion can give a site a gradient or an asymmetry that the structure's symmetry forbids. Where it makes a site's atoms differ, the largest is given. An NQR line leaves out the hyperfine field of that order, which would split it.", "The remaining notes are on the crystal's structure and ground state.", "r²SCAN can give a metal moments that are too large, or that the real one lacks, and can choose the wrong order."], "caution": "Some of these results are doubtful; see the notes after them.", "values": {"sites": {"V1": {"Vzz_1e21_V_per_m2": 1.14, "asymmetry": 0.65, "Vzz_axis": "along c (towards a neighbouring Ni)", "isotope": "51V", "quadrupole_coupling_size_MHz": 1.43, "highest_NQR_line_MHz": 0.292}, "V2": {"Vzz_1e21_V_per_m2": -0.6, "asymmetry": 0.97, "Vzz_axis": "at 54° to its shortest bond (to Ni)", "isotope": "51V", "quadrupole_coupling_size_MHz": 0.753, "highest_NQR_line_MHz": 0.145}, "Ni1": {"Vzz_1e21_V_per_m2": -1.48, "asymmetry": 0.54, "isotope": "61Ni", "quadrupole_coupling_size_MHz": 5.81, "highest_NQR_line_MHz": 3.04}, "Ni2": {"Vzz_1e21_V_per_m2": 1.33, "asymmetry": 0.28, "isotope": "61Ni", "quadrupole_coupling_size_MHz": 5.21, "highest_NQR_line_MHz": 2.64}, "Ni3": {"Vzz_1e21_V_per_m2": -1.33, "asymmetry": 0.29, "isotope": "61Ni", "quadrupole_coupling_size_MHz": 5.22, "highest_NQR_line_MHz": 2.64}, "Ni4": {"Vzz_1e21_V_per_m2": -3.28, "asymmetry": 0.07, "isotope": "61Ni", "quadrupole_coupling_size_MHz": 12.8, "highest_NQR_line_MHz": 6.43}}}, "structure": {"cell": {"a": 12.798, "b": 3.506, "c": 5.043, "beta": 100.59}, "sites": [["V", "2a", 0, 0, 0], ["V", "4i", 0.2013, 0, 0.6131], ["Ni", "2c", 0, 0, 0.5], ["Ni", "4i", 0.1976, 0, 0.1001], ["Ni", "4i", 0.4027, 0, 0.7026], ["Ni", "4i", 0.4026, 0, 0.2022]], "relaxed_in": "r²SCAN", "starting_structure": "a calculated one from the Alexandria database"}, "ground_state": {"method": "r²SCAN", "program": "our DFT code", "energy_above_hull_meV_per_atom": 58, "magnetic_order": "ferromagnetic"}, "notes_on_the_results": {"notes": ["By Löwdin's projections, V1's d orbitals hold 3.97 electrons, and dxy + dx²−y² − (dxz + dyz)/2 − dz² is +0.07, with z along the axis of Vzz; V2's d orbitals hold 3.99 electrons, and dxy + dx²−y² − (dxz + dyz)/2 − dz² is +0.05, with z along the axis of Vzz. These counts move charge from anions to cations, so they compare only between sites with like neighbours, and to about 0.03 electron. A positive imbalance makes Vzz more positive, but uneven p orbitals, which aren't counted, often outweigh it.", "At Ni1, Ni2, Ni3 and Ni4, a coarser mesh of k-points may change the gradient by up to a quarter, or by 0.04 × 10²¹ V/m² where it is small.", "Where the asymmetry is near 1, Vzz's sign and axis say little."]}, "run_times": {"this_property": ["Our DFT code, r²SCAN single point with electric field gradients, 2 runs (10 atoms, spin-polarised): 3.3 min (3,900 k-points) and 6.6 min (1,760 k-points) on 16 vCPUs.", "Our DFT code, r²SCAN single point (10 atoms, 864 k-points, spin-polarised): 60 s on 16 vCPUs (AMD EPYC).", "Together these used 2.9 vCPU-hours."]}}